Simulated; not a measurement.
{"formula": "Pb5(PO4)3Cl", "space_group": "P6_3/m", "property": "the electronic and static permittivities, Born charges and optical vibrations at Γ", "method": {"name": "the dielectric response, starting from the crystal as relaxed in HSE06+D3", "program": "our DFT code", "run_in": "HSE06+D3", "by_quantity": ["birefringence: HSE06+D3, of the electrons alone, at long wavelengths; in size", "refractive index: HSE06+D3, of the electrons alone, at long wavelengths"], "in_general": "Perturbation theory gives the electronic permittivity and, except in most magnets, the Born charges. Where it can't take the ground state's functional, another stands in. Harmonic vibrations give the ions' part. Against measurements, r²SCAN's electronic permittivity was typically 5% off (HSE06's 2%), at worst 31% high or 66% low, and the top frequency 3%. Across 120 crystals, r²SCAN's static permittivity was typically 4% off below 20, and 21% above. Our DFT code gives the electrons' response and force constants. A repeat uses VASP. Our own scripts take slopes where runs give only forces or Berry phases, impose symmetry and sum rules, find the modes, and apply Gonze and Lee's formulas.", "caveats": ["Our DFT code calculated the response to a field and the vibrations at Γ by perturbation theory in HSE06+D3, for the relaxed crystal. The force constants come from a coarser k-mesh than usual, and are corrected by the change that r²SCAN shows between the two. The field's k-mesh was a little too coarse. So the response is corrected by two thirds of the change that r²SCAN shows from that mesh to a converged one, since HSE06's electronic permittivity changed by about that share in our tests.", "Those differ slightly, which adds to the error of any difference between the runs, and can by itself fail a check."]}, "caution": "Some of these results are doubtful; see the notes after them.", "structure": {"cell": {"a": 9.948, "c": 7.257}, "sites": [["Pb", "4f", "1/3", "2/3", 0.0048], ["Pb", "6h", 0.2545, 0.0082, 0.25], ["P", "6h", 0.4097, 0.3776, 0.25], ["O", "6h", 0.1439, 0.6584, 0.25], ["O", "6h", 0.5262, 0.1163, 0.25], ["O", "12i", 0.0887, 0.3606, 0.5791], ["Cl", "2b", 0, 0, 0]], "relaxed_in": "HSE06+D3", "starting_structure": "a measured one from the Crystallography Open Database"}, "values": {"electronic_permittivity": 3.97, "static_permittivity": null, "refractive_index": 1.993, "birefringence": 0.001, "lowest_optical_vibration_at_Γ_in_cm⁻¹": -21, "highest_vibration_at_Γ_without_the_longitudinal_shift_in_cm⁻¹": 1111, "highest_vibration_at_Γ_with_the_longitudinal_shift_in_cm⁻¹": 1111}, "notes_on_the_results": {"notes": ["Our DFT code calculated the response to a field and the vibrations at Γ by perturbation theory in HSE06+D3, for the relaxed crystal. The force constants come from a coarser k-mesh than usual, and are corrected by the change that r²SCAN shows between the two. The field's k-mesh was a little too coarse. So the response is corrected by two thirds of the change that r²SCAN shows from that mesh to a converged one, since HSE06's electronic permittivity changed by about that share in our tests. Uncorrected, its mean is 3.96.", "Electronic permittivity ε∞, with the ions held: 3.97 in the plane of a and b and 3.98 along c, with a mean of 3.97. Well below the gap and above the vibrations, the mean gives a refractive index of 1.993, and the birefringence is 0.001, with the higher index for a field along c.", "Born charges in e, as means over directions, with their range over an element's sites: Pb +3.48 to +3.49, P +3.75, O −2.36 to −2.19, Cl −1.81.", "The static permittivity is too unsure to count as a result. A polar vibration, at 21i cm⁻¹, is too near zero to tell whether the crystal would distort, since for such a vibration a real frequency under 23 cm⁻¹ can't be told from an imaginary one. From the electrons and the real vibrations alone, the static permittivity would be 23.2 in the plane of a and b and 33.1 along c, with a mean of 26.5.", "Optical vibrations at Γ, without the longitudinal shift, run from 21i to 1111 cm⁻¹, and number 123. The lowest one's kinetic energy is 61% Pb and 30% O, and the highest one's 55% O and 45% P. With the field that a long polar wave brings, the highest frequency in any direction is 1111 cm⁻¹.", "By site, the lowest vibration's kinetic energy is 46% Pb2, 28% O3 and 15% Pb1."], "on_the_method": {"caveats": ["The static permittivity is too unsure to count as a result. A polar vibration, at 21i cm⁻¹, is too near zero to tell whether the crystal would distort, since for such a vibration a real frequency under 23 cm⁻¹ can't be told from an imaginary one."]}}, "run_times": {"this_calculation": ["Our DFT code, HSE06+D3 DFPT Γ-point phonons with their ground state (42 atoms, 12 k-points): 21 min on 32 vCPUs (Intel Xeon).", "Our DFT code, r²SCAN DFPT Γ-point phonons with their ground state, 2 runs (42 atoms): 99 s (12 k-points) and 2.7 min (36 k-points) on 16 vCPUs (AMD EPYC).", "Our DFT code, HSE06 single point (42 atoms, 2×2×2 k-mesh): 27 s on 16 vCPUs (AMD EPYC).", "Our DFT code, HSE06 DFPT permittivity and Born charges with their ground state (42 atoms, 2×2×2 k-mesh): 15 min on 32 vCPUs (Intel Xeon).", "Our DFT code, r²SCAN DFPT permittivity and Born charges with their ground state (42 atoms, 2×2×2 k-mesh): 1.8 min on 16 vCPUs (AMD EPYC).", "Our DFT code, r²SCAN DFPT permittivity and Born charges with their ground state (42 atoms, 36 k-points, further k-points of its own for the field's response): 54 s on 16 vCPUs (Intel Xeon).", "Together these used 21 vCPU-hours."]}}